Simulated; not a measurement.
{"material": "amorphous Si₃₅Al₃₁B₂₀P₁₄ oxide", "nominal_atomic_percent": {"Al": 11.01, "B": 7.1, "O": 64.48, "P": 4.97, "Si": 12.43}, "how_its_cells_were_made": "The learned potential PET-MAD-S 1.6 cooled 6 melts of about 101 atoms (starting temperature 3900 to 4400 K) at 110 to 120 K/ps, with its pressure corrected to DFT's, to 45% of their starting temperature, and then to 300 K in a few ps. VASP, in r²SCAN+rVV10 without spin, then relaxed each glass's atoms and volume at 0 K. Springs kept the hot anions from pairing. So fast a quench leaves more disorder than a real glass has, and the composition may really crystallise or unmix.", "cell": "Number 2 of 6. One cell's values scatter about the glass's.", "atoms_in_the_cell": {"Al": 12, "B": 7, "O": 65, "P": 5, "Si": 12}, "structure": {"method": "A learned potential's quench, last relaxed in r²SCAN+rVV10 by our DFT code.", "cubic_cell_side_angstrom": 10.981, "positions_angstrom": {"Al": [[9.25, 1.1, 2.61], [8.38, 3.9, 6.29], [6.62, 2.75, 3.94], [0.91, 1.13, 2.81], [9.59, 7.16, 6.12], [10.72, 9.91, 0.88], [7.03, 0.03, 3.98], [2.14, 8.07, 6.84], [6.93, 6.95, 2.0], [7.94, 9.88, 9.77], [3.76, 2.0, 10.32], [3.35, 7.71, 9.1]], "B": [[0.27, 10.23, 7.07], [2.97, 10.29, 3.69], [1.04, 9.55, 9.27], [8.24, 9.64, 1.53], [9.24, 5.59, 1.43], [1.89, 6.31, 4.36], [4.02, 2.42, 7.55]], "O": [[7.33, 6.38, 3.63], [0.66, 4.8, 9.34], [10.03, 6.33, 2.29], [3.87, 6.23, 9.86], [10.74, 8.7, 2.25], [6.4, 7.1, 8.18], [4.74, 2.62, 0.68], [8.64, 8.56, 6.52], [8.44, 5.74, 5.95], [10.51, 6.66, 7.47], [4.88, 9.93, 1.31], [4.47, 1.53, 6.62], [0.99, 9.33, 6.37], [2.2, 2.77, 10.51], [7.78, 10.73, 5.57], [3.48, 2.65, 4.37], [0.91, 2.44, 8.24], [5.65, 1.32, 4.36], [0.83, 4.61, 6.76], [10.17, 7.52, 4.47], [10.49, 1.14, 3.96], [8.3, 5.66, 9.25], [6.22, 9.14, 6.62], [6.0, 9.68, 3.64], [8.26, 10.57, 2.55], [10.56, 2.63, 10.45], [5.96, 4.55, 9.53], [4.45, 2.36, 8.8], [6.95, 4.08, 5.1], [5.16, 5.11, 0.92], [7.89, 10.42, 8.06], [10.74, 0.5, 1.63], [5.28, 7.46, 2.24], [6.39, 6.89, 10.66], [2.14, 4.96, 4.27], [0.15, 10.21, 8.45], [7.71, 3.53, 7.8], [9.98, 4.63, 0.72], [3.43, 10.92, 4.84], [5.88, 3.61, 2.66], [8.16, 3.31, 10.38], [3.46, 4.13, 2.24], [10.51, 0.25, 6.45], [4.4, 8.81, 10.08], [2.15, 8.98, 8.7], [3.09, 3.36, 7.12], [6.34, 10.36, 10.34], [1.33, 2.79, 2.8], [2.08, 10.9, 2.9], [5.82, 6.56, 5.77], [9.03, 2.47, 1.5], [2.16, 7.06, 5.4], [8.94, 10.09, 0.33], [0.8, 9.48, 10.61], [8.4, 8.25, 9.54], [1.1, 2.2, 5.68], [3.48, 9.06, 3.35], [9.51, 2.73, 5.83], [7.76, 8.43, 1.59], [3.96, 0.26, 10.46], [1.24, 6.89, 3.21], [4.02, 7.94, 7.33], [2.01, 6.69, 8.07], [7.95, 5.68, 1.26], [7.9, 1.66, 3.65]], "P": [[4.81, 3.8, 1.62], [9.42, 3.25, 0.29], [7.68, 9.74, 6.71], [4.88, 10.07, 10.76], [10.78, 7.42, 3.07]], "Si": [[7.03, 5.79, 5.02], [5.57, 7.67, 6.94], [2.51, 3.61, 3.49], [4.95, 8.95, 2.67], [1.51, 3.16, 6.92], [7.5, 4.25, 9.19], [5.25, 5.73, 10.4], [0.93, 3.21, 9.67], [0.74, 5.72, 7.96], [10.57, 1.57, 5.54], [4.17, 1.34, 5.05], [7.45, 7.02, 9.42]]}}, "density": {"method": "The volume that VASP's r²SCAN+rVV10 gave after the learned potential's quench.", "known_error": "It was 4% from the measured density (root mean square) in 45 oxide glasses and dense films.", "g_per_cm3": 2.42}, "thermal_conductivity": {"method": "Calculated by the harmonic theory of Allen and Feldman, in r²SCAN+rVV10 without spin, by our plane-wave PAW DFT code. That relaxed the cell's atoms again at its volume, to 0.003 eV/Å, and found its force constants by perturbation theory, at 500 eV and Γ. They were interpolated to 4×4×4 wavevectors, with the long-ranged forces of the Born charges. A mode's diffusivity sums its couplings to the others by the heat flux, and we gave that sum's delta function a Gaussian's standard deviation of 1.6 meV, which is four spacings of the lower half of the modes. The modes have Bose–Einstein statistics, and the structure is frozen at every temperature. Anharmonicity, the long free paths of sound waves, any electrons' heat and a film's interfaces are left out.", "known_error": "It usually reads low, and it failed its check on films. For about 55 bulk oxide glasses at room temperature, it gave a median 0.8 of the measured value, and 0.65 to 1.1 for eight in ten. About a quarter of those were measured as diffusivities, which we multiplied by our own heat capacities. For 19 oxide and nitride films the median was 0.8 too, but that range was 0.5 to 1.6, and it predicted the changes between one laboratory's films no better than assuming none. In–Zn and In–Ga–Zn oxides read 0.45 to 0.75, and no oxide of Hf or Zr could be checked. Other temperatures are nearly unchecked, and the cold values can be much lower still, as Si₃N₄'s was at 100 K.", "at_300_k_w_per_m_k": 0.875, "along_x_y_and_z_at_300_k_w_per_m_k": [0.804, 0.817, 1.0], "by_temperature_w_per_m_k": {"100 K": 0.428, "150 K": 0.599, "200 K": 0.721, "250 K": 0.809, "300 K": 0.875, "400 K": 0.964, "500 K": 1.02, "600 K": 1.06}}, "dielectric_response": {"method": "Perturbation theory in r²SCAN+rVV10 by our DFT code, on a shifted 2×2×2 mesh, with the ions' part from the harmonic modes at Γ. One soft mode can dominate that part in a cell.", "known_error": "These weren't themselves checked against measurements. In 356 oxide cells both constants were a median 2% above those of a method in VASP, whose static constant erred by about 25% against measured oxides. That one was 1.6 to 1.8 times too high for five of nine films with much La or Zr, and only 0.4 to 0.6 of the four highest measured constants, those of Nb₂O₅, SrTa₂O₆, LaLuO₃ and a bismuth borate.", "electronic_dielectric_constant": 2.31, "static_dielectric_constant": 4.7, "mean_born_charges_e": {"Al": 2.84, "B": 2.2, "O": -1.63, "P": 3.69, "Si": 3.16}}, "run_times": ["r²SCAN+rVV10 relaxation, perturbation theory with a field and Allen–Feldman sums in our DFT code (101 atoms): 386 s on 16 vCPUs (AMD EPYC)."]}